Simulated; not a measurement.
{"formula": "ScRuIrIn", "space_group": "Pmmm", "property": "plasma frequency and Fermi velocity", "method": {"name": "r²SCAN", "program": "The DFT code and BoltzTraP2 26.3.1", "known_error": "In our tests on 28 metals, its plasma frequencies missed the measured ones by 13% in the median and were mostly too high, most of all in the magnets Fe and FeSn, at 1.7 and 2.6 times the measured."}, "notes": ["BoltzTraP2 interpolated the bands from 1264 irreducible k-points. The sums over the Fermi surface are at 300 K, without spin–orbit coupling. The plasma frequency is Drude's, unscreened. All electrons are taken to have one mean free path λ, which isn't calculated. Correlations that make electrons heavier are left out."], "structure": {"cell": {"a": 3.281, "b": 4.475, "c": 4.469}, "sites": [["Sc", "1a", 0, 0, 0], ["Ru", "1d", 0.5, 0, 0.5], ["Ir", "1f", 0.5, 0.5, 0], ["In", "1g", 0, 0.5, 0.5]], "relaxed_in": "r²SCAN", "starting_structure": "a calculated one from the Alexandria database"}, "values": {"plasma_frequency_eV": 5.01, "rms_fermi_velocity_1e5_m_per_s": 6.13, "resistivity_times_mean_free_path_1e-16_ohm_m2": 12.2, "lowest_plasma_frequency_eV": 4.78, "highest_plasma_frequency_eV": 5.32, "resistivity_times_mean_free_path_along_best_axis_1e-16_ohm_m2": 10.7, "resistivity_times_mean_free_path_along_worst_axis_1e-16_ohm_m2": 13.6}, "ground_state": {"method": "r²SCAN", "program": "dft", "energy_above_hull_meV_per_atom": 77, "magnetic_order": "none"}, "notes_on_the_results": {"notes": ["The plasma frequency is 5.32 eV along a, 4.93 along b and 4.78 along c, with a root mean square of 5.01. On their own k-mesh, these sums have 0.42 states per eV and atom at the Fermi level.", "The resistivity times λ is 10.7 × 10⁻¹⁶ Ω m² along a, 12.7 along b and 13.6 along c, with a harmonic mean of 12.2."]}, "run_times": {"this_property": ["r²SCAN single point with band energies, 4 runs (4 atoms, 686 k-points): from 15 s (bands at 200 k-points) to 18 s (bands at 320 k-points) on 4 vCPUs (Intel Xeon), summing to 68 s.", "r²SCAN single point with band energies (4 atoms, 686 k-points, bands at 1,264 k-points): 8 s on 16 vCPUs (Intel Xeon).", "BoltzTraP2, band interpolation and Boltzmann transport, 3 runs (4 atoms, 5 bands): from 7 s (200 irreducible k-points) to 11 s (1,264 irreducible k-points) on 4 vCPUs (AMD EPYC), summing to 26 s.", "Together these used 8.4 vCPU-minutes."]}}